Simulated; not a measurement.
{"formula": "La2FeAgN", "space_group": "P4/mmm", "property": "relaxed structure and formation energy", "method": {"name": "r²SCAN", "program": "dft", "known_error": "On magnetic metals in our tests, it missed measured formation enthalpies by 0.08 eV per atom and volumes by 2% on average. Its competing phases and elements may have used any of our builds. Put on one zero, their energies agreed within 0.13 meV per atom in nine of ten, but about one magnetic run in fifty ended in another state."}, "notes": ["A learned potential took the relaxation's first steps, and DFT finished it. No distortion of lower symmetry was looked for, except any that an order of spins or orbitals brings, so the crystal may be unstable against one.", "The hull is built from a list of measured and predicted phases of these elements, in the same method. Most of those were relaxed by a learned potential and then loosely by DFT, which in a few left the potential's cell as it was.", "In our tests the cohesive energies of 22 transition metals missed by 0.4 eV per atom on average, and a compound carries its elements' errors in proportion.", "The states at the Fermi level are averaged over about 0.1 eV.", "Our list of phases has no other structure of this formula, so none was compared.", "r²SCAN can give a metal moments that are too large, or that the real one lacks, and can choose the wrong order.", "r²SCAN puts the magnetic metals Cr, Fe and Co too low in energy beside many of their compounds, so this crystal's energy above the hull may be too high."], "structure": {"cell": {"a": 5.343, "c": 3.691}, "sites": [["La", "2e", 0, 0.5, 0.5], ["Fe", "1a", 0, 0, 0], ["Ag", "1c", 0.5, 0.5, 0], ["N", "1b", 0, 0, 0.5]], "relaxed_in": "r²SCAN", "before_relaxation": {"source": "a calculated one from the Alexandria database", "space_group": "P4/mmm", "cell": {"a": 5.331, "c": 3.624}, "sites": [["La", "2e", 0, 0.5, 0.5], ["Fe", "1a", 0, 0, 0], ["Ag", "1c", 0.5, 0.5, 0], ["N", "1b", 0, 0, 0.5]]}}, "values": {"formation_energy_eV_per_atom": -0.649, "energy_above_hull_meV_per_atom": 71, "cohesive_energy_eV_per_atom": 4.69, "band_gap_eV": 0.0, "states_at_fermi_level_per_eV_per_atom": 0.67, "unenhanced_sommerfeld_coefficient_mJ_per_K2_per_mol_of_atoms": 1.59, "density_g_per_cm3": 7.18, "volume_Å3_per_atom": 21.08, "magnetic_order": "antiferromagnetic", "kind_of_order_is_decided_in_this_method": true, "net_moment_μB_per_formula_unit": 0.0, "dimensions_of_bonding": 3, "is_polar": false, "nearest_neighbours_Å": {"Fe–N": 1.85, "La–N": 2.67, "La–Ag": 3.25}, "neighbours": {"La": "2 N at 2.67 Å (180° apart), 4 Fe at 3.25 Å, 4 Ag at 3.25 Å and 6 La (2 at 3.69 and 4 at 3.78 Å)", "Fe": "2 N at 1.85 Å (180° apart) and 8 La at 3.25 Å", "Ag": "8 La at 3.25 Å and 2 Ag at 3.69 Å", "N": "2 Fe at 1.85 Å (180° apart) and 4 La at 2.67 Å [NFe₂La₄ octahedron]"}, "shortest_distances_of_other_pairs_Å": {"Fe–Fe": 3.69, "Fe–Ag": 3.78}, "lowest_mixture_of_other_formulas": [{"formula": "La3AgN", "space_group": "Pnma", "share_of_atoms": 0.333, "formation_energy_eV_per_atom": -0.757, "structure_is_by_analogy": true}, {"formula": "LaN", "space_group": "I4mm", "share_of_atoms": 0.267, "formation_energy_eV_per_atom": -1.531, "structure_is_from": "our own calculations"}, {"formula": "LaAg2", "space_group": "Imma", "share_of_atoms": 0.2, "formation_energy_eV_per_atom": -0.3, "structure_is_from": "the Materials Project"}, {"formula": "Fe", "share_of_atoms": 0.2}], "energy_above_that_mixture_meV_per_atom": 71}, "notes_on_the_results": {"notes": ["The formation energy is relative to double hcp La, ferromagnetic bcc Fe, fcc Ag and N₂ molecules.", "The LaN in the mixture lies 12 meV per atom below a measured form, which is in space group Fm-3m (COD 1537959)."]}, "run_times": {"relaxation_and_ground_state": ["The learned potential PET-OMat, first guess at the structure, which DFT may not use (5 atoms): 7 s on 4 vCPUs (AMD EPYC).", "r²SCAN single point, 10 runs: from 9 s (5 atoms, 90 k-points, spin-polarised) to 30 s (10 atoms, 216 k-points, spin-polarised, light settings) on 4 vCPUs (AMD EPYC), summing to 2.9 min.", "r²SCAN single point, 4 runs (spin-polarised): from 14 s (10 atoms, 567 k-points) to 77 s (20 atoms, 240 k-points) on 16 vCPUs (AMD EPYC), summing to 2.4 min.", "r²SCAN relaxation (5 atoms, 350 k-points, spin-polarised, 5 steps): 27 s on 4 vCPUs (AMD EPYC).", "r²SCAN relaxation, 3 runs (spin-polarised): from 7 s (10 atoms, 245 k-points, 5 steps) to 54 s (20 atoms, 105 k-points, 6 steps) on 16 vCPUs (AMD EPYC), summing to 75 s.", "r²SCAN single point with band energies (10 atoms, 567 k-points, bands at 123 k-points, spin-polarised): 20 s on 16 vCPUs (AMD EPYC).", "Together these used 78 vCPU-minutes."]}}